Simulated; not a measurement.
{"formula": "MnIrCuGa", "space_group": "F-43m", "property": "Mössbauer parameters", "of": {"nucleus": "193Ir"}, "method": {"name": "r²SCAN", "program": "dft", "known_error": "These runs use the DFT code's usual PAW data, as the ground state did."}, "notes": ["The hyperfine field rests on the calculated magnetic order, leaves out its orbital and dipolar parts, which can be as large, and isn't given as a value. It has hardly been tested at this nucleus, and may be several times off.", "Spin–orbit coupling is left out, which can move the gradients at and beside Ir. In our tests it moved some heavy elements' by next to nothing, and Bi's in Bi₂Se₃ by over half.", "The gradients are those of the magnetic state, whose order, uneven filling of the orbitals or slight distortion can give a site a gradient or an asymmetry that the structure's symmetry forbids.", "The remaining notes are on the crystal's structure and ground state.", "r²SCAN can give a metal moments that are too large, or that the real one lacks, and can choose the wrong order."], "caution": "The crystal's structure or ground state is in some doubt; see the notes after the results.", "values": {"sites": {"Ir": {"isomer_shift_mm_per_s": -0.19, "quadrupole_splitting_mm_per_s": -0.36, "Vzz_1e21_V_per_m2": -2.35, "asymmetry": 0, "Vzz_axis": "along ⟨111⟩ (along its bonds to Cu and Ga)", "contact_hyperfine_field_T": null}}}, "structure": {"cell": {"a": 5.988}, "sites": [["Mn", "4a", 0, 0, 0], ["Ir", "4b", 0.5, 0.5, 0.5], ["Cu", "4c", 0.25, 0.25, 0.25], ["Ga", "4d", 0.75, 0.75, 0.75]], "relaxed_in": "r²SCAN", "starting_structure": "a calculated one from the Open Quantum Materials Database"}, "ground_state": {"method": "r²SCAN", "program": "dft", "energy_above_hull_meV_per_atom": 58, "magnetic_order": "antiferromagnetic"}, "notes_on_the_results": {"notes": ["The parameters are for atoms at rest. Velocities are for the γ ray of 73 keV. The splitting has the sign of eQVzz, for the ground level's tabulated quadrupole moment Q of +751 mb (Stone, IAEA, INDC(NDS)-0833, 2021).", "At Ir the calculation gives a contact hyperfine field of size 13.6 T.", "By Löwdin's projections in the DFT code, Ir's d orbitals hold 8.25 electrons, and dxy + dx²−y² − (dxz + dyz)/2 − dz² is −0.01, with z along the axis of Vzz. These counts move charge from anions to cations, so they compare only between sites with like neighbours, and to about 0.03 electron. A positive imbalance makes Vzz more positive, but uneven p orbitals, which aren't counted, often outweigh it.", "The isomer shift is against Ir metal, from the density at the nucleus by a straight line that is fitted to the measured shifts of 7 sites. So few sites make the known error itself unsure, and five of them are complex ions, which we calculated in salts of our own choice.", "The structure's symmetry would allow no gradient at Ir, but the magnetic order, or a distortion too slight to be shown, breaks that symmetry.", "The remaining notes are on the crystal's structure and ground state.", "In its magnetic order, a distortion strains the crystal by up to 0.3%, which is averaged out in the structure that is given."]}, "run_times": {"this_property": ["r²SCAN single point with electric field gradients (8 atoms, 4,000 k-points, spin-polarised): 47 s on 16 vCPUs (Intel Xeon).", "r²SCAN single point with electric field gradients on a coarser k-mesh as a check (8 atoms, 1,728 k-points, spin-polarised): 3.0 min on 4 vCPUs (Intel Xeon).", "r²SCAN single point (8 atoms, 864 k-points, spin-polarised): 1.7 min on 4 vCPUs (Intel Xeon).", "Together these used 32 vCPU-minutes."]}}